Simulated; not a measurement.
{"formula": "GeO2", "crystal": "rutile GeO2", "space_group": "P4_2/mnm", "property": "how much a point defect lowers the lattice thermal conductivity", "of": {"defect": "Sn on Ge's site", "site": "2a (0, 0, 0)", "charge": 0, "unpaired_electrons": 0, "guest's_distance_from_that_site_in_r²SCAN_Å": 0.0, "masses_amu": {"Sn": 118.7, "Ge": 72.6}, "1e20_per_cm3_as_percent_of_the_atoms": 0.094}, "series": ["Defects on Ge's site in rutile GeO2, at a charge of 0, as scatterers of heat", "Sn on Ge's site in rutile GeO2, at each charge, as a scatterer of heat", "Sn on Ge's site in different crystals, at a charge of 0, as a scatterer of heat"], "method": {"programs": "VASP 6.6.1 for the forces, phono3py 4.13 for three-phonon scattering and the Boltzmann equation, FourPhonon 1.3 for four-phonon scattering, and our own scripts for the sum over the three lowest branches, isotope scattering (by Tamura's formula), relaxations, force constants and T-matrix", "steps": ["The defect's spin and starting structure were taken from a separate search of ours in VASP, among several structures. By that search's energies in r²SCAN, set against HSE06's band edges, this is its stable charge for Fermi levels from 0 to 3.76 eV above the valence-band top, in a gap of 3.76 eV.", "It was relaxed in r²SCAN in supercells of 72 and 192 sites, and from r²SCAN's structure in HSE06 and in PBEsol in 72, each at that method's own lattice constants. Its distances and stretching constants are given for the large supercell in r²SCAN, and for the small one in the other two.", "In each of those, force constants were calculated for the guest and its first neighbours, and for any far-moved or spin-bearing atoms and their neighbours, by moves of ±0.02 Å, with symmetry used for equivalent atoms. In r²SCAN's small supercell that was done for the nearest 9 atoms, out to about the second neighbours, and every method takes the outer ones' part from there. HSE06 and PBEsol take the change from the small supercell to the large one from r²SCAN. Further out, to about 8 Å, the change in the force constants comes from the defect's strain and the pure crystal's third-order constants.", "Each phonon's rate of scattering is the T-matrix's, which holds to all orders for one defect in an endless crystal (after Mingo and others, 2010). It's averaged over the defect's orientations, multiplied by the concentration, and added to the phonon's other rates. A rate that is given for a frequency is a weighted mean over the phonons within about 12% of it, each scaled to it as the fourth power (or within about 20% and as the square, for the pure crystal's). So near a sharp resonance it can be far from the rate at that very frequency. Mass and bonds interfere, so their separate parts don't add up to the whole. A resonance here is a frequency at which one scattering channel's phase shift rises through an odd multiple of π/2, where that channel scatters as strongly as it can. It may be sharp or very broad, and is counted only if the shift goes on by at least 0.1π before it falls back. The shifts are found with the crystal's spectrum smoothed over about 0.2% of its highest frequency, so a resonance that needs a sharper feature of that spectrum, such as a flat band's edge, isn't counted. In 200 tests on coarser grids of frequencies and wavevectors, 96% gave the same result within 3%. In the others the lowest resonance moved by up to 60%, or was found on only one grid.", "The pure crystal was relaxed in each method, at 0 K and with no thermal expansion. HSE06's was relaxed in r²SCAN with the hybrid's change in the forces and stress added, as found in a supercell of 72 atoms.", "Its harmonic force constants come from moving each atom by ±0.02 Å, in r²SCAN in a supercell of 192 atoms. HSE06's and PBEsol's are those, plus the method's own difference from r²SCAN in 72 atoms. Each supercell has one k-point, away from Γ, and a cutoff of 420 eV. The host's Ge has its d shell in the PAW core. The dipoles' long-range part has VASP's Born charges in PBEsol, and the electronic permittivity in r²SCAN from our DFT code. It's multiplied by 1.07 in HSE06 and 0.89 in PBEsol, as fitted to their distant force constants.", "Its third- and fourth-order constants were fitted to the forces in small, randomly shaken supercells, in r²SCAN and in PBEsol. HSE06 has no fit of its own. It takes r²SCAN's, with the third order multiplied by 0.98, the ratio of the two methods' cubic forces in one shaken supercell.", "The conductivity is the lattice's alone, with three-phonon, four-phonon and natural isotope scattering, and is a mean over directions unless one is named. Relaxation times were summed over a mesh of 5,625 wavevectors, except in the three lowest branches, which our own script summed over 6,000 distinct ones that crowd towards Γ. There the three- and four-phonon rates are interpolated, with the three-phonon ones near Γ calculated on meshes two and four times as fine. For longer waves than were calculated, both are taken to fall as the square of the frequency. What the full solution of the Boltzmann equation adds to the relaxation times' result was taken from a mesh of 1,053 wavevectors, and the tunnelling between branches was added."], "known_error": "This method missed our pass mark against measurements at 300 K. For 11 impurities that give few free carriers, r²SCAN's added thermal resistivity is typically off by a factor of 1.6, either way, where the mark was 1.5. The worst three are off by 2.5 to 3, and the conductivity itself typically by 22%. Of 21 pairs of their samples that differ clearly, 15 are in the right order. A twelfth impurity gave no result. No oxide is in that check. The change in the force constants is cut off beyond the nearest atoms, in every method alike. Against r²SCAN's own forces for a frozen sound wave, on ten dopants, that put the bonds' part of the scattering off by about 10% in the middle of the acoustic band, and by a typical factor of 1.5 (2.7 at worst) at the lowest frequencies tested, either way. Against published calculations of 12 defects, r²SCAN's added resistivity is within 40% for nine. For three shallow dopants it's about two to four times smaller than theirs, which we haven't explained."}, "results": {"r²SCAN": {"mean_conductivity_at_300_K_W_per_m_K": {"pure": 53.2, "1e17 per cm³": 53.2, "1e18 per cm³": 53.1, "1e19 per cm³": 52.1, "1e20 per cm³": 46.0, "1e21 per cm³": 28.5}, "defects_per_cm3_that_lower_it_by": {"a tenth": 6.6e+19, "half": "over 1e21"}, "with_1e20_defects_per_cm3": {"fall_at_300_K_percent": 14, "added_thermal_resistivity_at_300_K_m_K_per_kW": 3.0, "conductivity_at_300_K_with_part_of_the_scattering_W_per_m_K": {"the change of mass alone": 48.9, "the change of the bonds alone": 49.6}, "other_conductivities_W_per_m_K": {"across c, at 300 K": {"pure": 44.8, "with_defects": 38.7}, "along c, at 300 K": {"pure": 69.9, "with_defects": 60.5}, "at 200 K": {"pure": 94.8, "with_defects": 74.9}, "at 400 K": {"pure": 36.8, "with_defects": 33.2}, "at 600 K": {"pure": 22.9, "with_defects": 21.4}, "with boundaries that limit free paths to 20 nm, at 300 K": {"pure": 15.3, "with_defects": 14.0}, "with boundaries that limit free paths to 100 nm, at 300 K": {"pure": 28.5, "with_defects": 24.6}, "with boundaries that limit free paths to 1000 nm, at 300 K": {"pure": 43.2, "with_defects": 36.7}}, "below_which_half_of_the_heat_is_carried_by_relaxation_times_at_300_K": {"frequency_THz": {"pure": 4.1}, "free_path_nm": {"pure": 68}}, "mean_scattering_rates_of_phonons_at_300_K_per_ns": {"1.5 THz": {"by_the_defects": 0.18, "by_their_mass_alone": 0.07, "by_their_bonds_alone": 0.093, "in_the_pure_crystal": 12}, "2 THz": {"by_the_defects": 0.6, "by_their_mass_alone": 0.24, "by_their_bonds_alone": 0.24, "in_the_pure_crystal": 22}, "3 THz": {"by_the_defects": 5.8, "by_their_mass_alone": 1.9, "by_their_bonds_alone": 1.2, "in_the_pure_crystal": 47}, "4 THz": {"by_the_defects": 73, "by_their_mass_alone": 15, "by_their_bonds_alone": 10, "in_the_pure_crystal": 77}, "6 THz": {"by_the_defects": 40, "by_their_mass_alone": 26, "by_their_bonds_alone": 27, "in_the_pure_crystal": 200}, "8 THz": {"by_the_defects": 39, "by_their_mass_alone": 16, "by_their_bonds_alone": 34, "in_the_pure_crystal": 260}}}, "lowest_resonance": {"frequency_THz": 4.3}, "the_guest's_neighbours": [{"to": "6 O", "distance_Å": 2.01, "stretching_constant_eV_per_Å2": 12.2}], "Ge's_neighbours_in_the_pure_crystal": [{"to": "4 O", "distance_Å": 1.89, "stretching_constant_eV_per_Å2": 8.7}, {"to": "2 O", "distance_Å": 1.91, "stretching_constant_eV_per_Å2": 6.1}], "principal_stiffnesses_against_moving_that_atom_alone_eV_per_Å2": {"Sn": [25.5, 32.0, 46.1], "Ge in the pure crystal": [23.8, 25.5, 39.6]}}, "HSE06": {"mean_conductivity_at_300_K_W_per_m_K": {"pure": 51.7, "1e17 per cm³": 51.6, "1e18 per cm³": 51.6, "1e19 per cm³": 50.7, "1e20 per cm³": 45.0, "1e21 per cm³": 28.2}, "defects_per_cm3_that_lower_it_by": {"a tenth": 7.1e+19, "half": "over 1e21"}, "with_1e20_defects_per_cm3": {"fall_at_300_K_percent": 13, "added_thermal_resistivity_at_300_K_m_K_per_kW": 2.9, "conductivity_at_300_K_with_part_of_the_scattering_W_per_m_K": {"the change of mass alone": 47.6, "the change of the bonds alone": 48.4}, "other_conductivities_W_per_m_K": {"across c, at 300 K": {"pure": 43.1, "with_defects": 37.6}, "along c, at 300 K": {"pure": 68.7, "with_defects": 59.9}, "at 200 K": {"pure": 91.6, "with_defects": 73.2}, "at 400 K": {"pure": 35.8, "with_defects": 32.5}, "at 600 K": {"pure": 22.4, "with_defects": 21.1}, "with boundaries that limit free paths to 20 nm, at 300 K": {"pure": 15.3, "with_defects": 14.0}, "with boundaries that limit free paths to 100 nm, at 300 K": {"pure": 27.9, "with_defects": 24.3}, "with boundaries that limit free paths to 1000 nm, at 300 K": {"pure": 42.1, "with_defects": 36.1}}, "below_which_half_of_the_heat_is_carried_by_relaxation_times_at_300_K": {"frequency_THz": {"pure": 4.1}, "free_path_nm": {"pure": 66}}, "mean_scattering_rates_of_phonons_at_300_K_per_ns": {"1.5 THz": {"by_the_defects": 0.17, "by_their_mass_alone": 0.07, "by_their_bonds_alone": 0.084, "in_the_pure_crystal": 13}, "2 THz": {"by_the_defects": 0.57, "by_their_mass_alone": 0.25, "by_their_bonds_alone": 0.23, "in_the_pure_crystal": 22}, "3 THz": {"by_the_defects": 5.6, "by_their_mass_alone": 2.0, "by_their_bonds_alone": 1.1, "in_the_pure_crystal": 49}, "4 THz": {"by_the_defects": 71, "by_their_mass_alone": 16, "by_their_bonds_alone": 9.6, "in_the_pure_crystal": 82}, "6 THz": {"by_the_defects": 40, "by_their_mass_alone": 26, "by_their_bonds_alone": 27, "in_the_pure_crystal": 220}, "8 THz": {"by_the_defects": 37, "by_their_mass_alone": 15, "by_their_bonds_alone": 32, "in_the_pure_crystal": 270}}}, "lowest_resonance": {"frequency_THz": 4.4}, "the_guest's_neighbours": [{"to": "4 O", "distance_Å": 2.0, "stretching_constant_eV_per_Å2": 12.4}, {"to": "2 O", "distance_Å": 2.01, "stretching_constant_eV_per_Å2": 11.1}], "Ge's_neighbours_in_the_pure_crystal": [{"to": "4 O", "distance_Å": 1.88, "stretching_constant_eV_per_Å2": 8.5}, {"to": "2 O", "distance_Å": 1.91, "stretching_constant_eV_per_Å2": 5.4}], "principal_stiffnesses_against_moving_that_atom_alone_eV_per_Å2": {"Sn": [25.4, 31.0, 46.1], "Ge in the pure crystal": [23.2, 25.6, 39.7]}}, "PBEsol": {"mean_conductivity_at_300_K_W_per_m_K": {"pure": 44.9, "1e17 per cm³": 44.9, "1e18 per cm³": 44.8, "1e19 per cm³": 44.0, "1e20 per cm³": 39.0, "1e21 per cm³": 24.4}, "defects_per_cm3_that_lower_it_by": {"a tenth": 7e+19, "half": "over 1e21"}, "with_1e20_defects_per_cm3": {"fall_at_300_K_percent": 13, "added_thermal_resistivity_at_300_K_m_K_per_kW": 3.4, "conductivity_at_300_K_with_part_of_the_scattering_W_per_m_K": {"the change of mass alone": 41.4, "the change of the bonds alone": 41.9}, "other_conductivities_W_per_m_K": {"across c, at 300 K": {"pure": 37.7, "with_defects": 32.7}, "along c, at 300 K": {"pure": 59.1, "with_defects": 51.5}, "at 200 K": {"pure": 78.8, "with_defects": 62.8}, "at 400 K": {"pure": 31.2, "with_defects": 28.3}, "at 600 K": {"pure": 19.5, "with_defects": 18.3}, "with boundaries that limit free paths to 20 nm, at 300 K": {"pure": 13.9, "with_defects": 12.7}, "with boundaries that limit free paths to 100 nm, at 300 K": {"pure": 25.1, "with_defects": 21.9}, "with boundaries that limit free paths to 1000 nm, at 300 K": {"pure": 37.1, "with_defects": 31.7}}, "below_which_half_of_the_heat_is_carried_by_relaxation_times_at_300_K": {"frequency_THz": {"pure": 4.0}, "free_path_nm": {"pure": 59}}, "mean_scattering_rates_of_phonons_at_300_K_per_ns": {"1.5 THz": {"by_the_defects": 0.23, "by_their_mass_alone": 0.087, "by_their_bonds_alone": 0.11, "in_the_pure_crystal": 17}, "2 THz": {"by_the_defects": 0.79, "by_their_mass_alone": 0.31, "by_their_bonds_alone": 0.29, "in_the_pure_crystal": 29}, "3 THz": {"by_the_defects": 11, "by_their_mass_alone": 2.7, "by_their_bonds_alone": 1.6, "in_the_pure_crystal": 55}, "4 THz": {"by_the_defects": 72, "by_their_mass_alone": 22, "by_their_bonds_alone": 17, "in_the_pure_crystal": 94}, "6 THz": {"by_the_defects": 37, "by_their_mass_alone": 21, "by_their_bonds_alone": 26, "in_the_pure_crystal": 220}, "8 THz": {"by_the_defects": 58, "by_their_mass_alone": 12, "by_their_bonds_alone": 52, "in_the_pure_crystal": 240}}}, "lowest_resonance": {"frequency_THz": 3.7}, "the_guest's_neighbours": [{"to": "4 O", "distance_Å": 2.01, "stretching_constant_eV_per_Å2": 11.5}, {"to": "2 O", "distance_Å": 2.02, "stretching_constant_eV_per_Å2": 10.3}], "Ge's_neighbours_in_the_pure_crystal": [{"to": "4 O", "distance_Å": 1.9, "stretching_constant_eV_per_Å2": 8.0}, {"to": "2 O", "distance_Å": 1.93, "stretching_constant_eV_per_Å2": 5.4}], "principal_stiffnesses_against_moving_that_atom_alone_eV_per_Å2": {"Sn": [22.9, 28.5, 41.9], "Ge in the pure crystal": [21.4, 23.1, 36.2]}}}, "agreement": "At 300 K, 1e20 of these defects per cm³ lower the mean conductivity by 14% in r²SCAN, 13% in HSE06 and 13% in PBEsol. So the methods agree closely on the added resistivity, whose largest value is 1.17 times the smallest. Beside that of the Ge that it replaces, the guest's mean stiffness is 16% higher in r²SCAN, 16% higher in HSE06 and 16% higher in PBEsol. In every method the changes of mass and of the bonds scatter about equally. The lowest resonance is at 4.3 THz in r²SCAN, 4.4 THz in HSE06 and 3.7 THz in PBEsol.", "structure": {"host": {"cell_in_Å": {"r²SCAN": {"a": 4.421, "c": 2.888}, "HSE06": {"a": 4.417, "c": 2.879}, "PBEsol": {"a": 4.449, "c": 2.909}}, "sites_in_r²SCAN": [["Ge", "2a", 0.0, 0.0, 0.0], ["O", "4f", 0.3057, 0.3057, 0.0]], "starting_structure": "a measured one from the Crystallography Open Database"}, "the_guest's_place_in_r²SCAN_as_fractions_of_the_cell": [0.0, 0.0, 0.0], "nearby_atoms_in_r²SCAN_in_Å_from_the_guest_with_x_along_a_and_y_in_the_plane_of_a_and_b": [["Sn", 0.0, 0.0, 0.0], ["O", 1.42, 1.42, 0.0], ["O", 0.89, -0.89, 1.56], ["O", -1.42, -1.42, 0.0], ["O", -0.89, 0.89, 1.56], ["O", 0.89, -0.89, -1.56], ["O", -0.89, 0.89, -1.56], ["Ge", 0.0, 0.0, 2.95], ["Ge", 0.0, 0.0, -2.95]]}, "notes": {"on all the methods": ["These values are for this defect alone, spread at random, with no clusters or precipitates. The higher concentrations may be far more than the crystal can dissolve.", "Spin–orbit coupling is left out.", "In r²SCAN, the added resistivity at 1e20 per cm³ changes by 1.4% without the finest mesh of wavevectors, by relaxation times, and by 1.2% if the second neighbours' own force constants come from the strain alone.", "The pure crystal's own force constants and scattering rates were calculated once beforehand, in 280 core-hours, which the runs below leave out."]}, "run_times": ["r²SCAN relaxation in VASP (72 atoms): 183 s on 16 vCPUs (AMD EPYC).", "r²SCAN force constants in VASP (72 atoms): 1,241 s on 16 vCPUs (Intel Xeon).", "the change in the force constants, and the supercell's stability, 4 runs: 1 to 3 s each on 4 vCPUs (AMD EPYC, Intel Xeon).", "r²SCAN relaxation in VASP (192 atoms): 914 s on 32 vCPUs (AMD EPYC).", "r²SCAN force constants in VASP, 3 runs (192 atoms): 1,425 to 1,909 s each on 32 vCPUs (AMD EPYC, Intel Xeon).", "the T-matrix, and the Boltzmann equation in phono3py, 3 runs: 191 to 249 s each on 16 vCPUs (Intel Xeon).", "the scattering's phase shifts, for any resonances, 3 runs: 79 to 93 s each on 16 vCPUs (AMD EPYC).", "HSE06 relaxation in VASP (72 atoms): 509 s on 16 vCPUs (AMD EPYC).", "HSE06 force constants in VASP (72 atoms): 2,639 s on 16 vCPUs (Intel Xeon).", "PBEsol relaxation in VASP (72 atoms): 67 s on 16 vCPUs (AMD EPYC).", "PBEsol force constants in VASP (72 atoms): 332 s on 16 vCPUs (AMD EPYC)."]}